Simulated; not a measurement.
{"material": "amorphous SiO₂/largely crystalline HfO₂ with an oxide layer of 75% Mo and 25% Te", "family": "dipole layers between amorphous silica and largely crystalline hafnia", "design": {"dopant": "Te", "codopant": "Mo", "share": 75}, "added_cations_1e14_per_cm2": {"Mo": 5.44, "Te": 1.81}, "method": "Learned potentials made this structure. NEP89 quenched the two films, and PET-MAD relaxed them, and then, with every mass set to 25 u, melted the middle of the stack at 5000 K, held it at 3200 K for 4.5 ps, cooled it to 1400 K in 9 ps and then to 100 K, and relaxed it. r²SCAN at 500 eV (PAW, Γ point, dipole correction) then relaxed it for up to 12 steps, towards 0.12 eV/Å. Atoms tagged 0 stayed where the potentials put them, and those tagged 2 moved as one body. The undoped stacks' and crystalline oxides' values were calculated beforehand in the DFT code, with the same PAW files. A threshold shift is the vacuum step of a blank, which is the same stack with a layer of HfO₂, less this stack's.", "check_against_measurements": "This method missed its check: for six elements, differences between mean shifts were 0.32 V off, where 0.25 was allowed and predicting no change gives 0.44. That supports a large change's direction, and not its size. The other quantities are unchecked. No measured shift was compared for Mo. No measured shift was compared for Te.", "limits": "There is no silicon channel, gate metal or fixed charge, and the layer was put at the interface by hand. The potentials have no explicit long-range electrostatics. PET-MAD's energies favour large dipoles more than r²SCAN's do, so it probably exaggerates differences between layers. The slab's free faces can set its gap. The melt's height is fixed by an assumed volume for each oxide, which the added thickness mostly repeats.", "note": "This is one small glass. Its step scatters from glass to glass by 0.6 to 1.2 V, depending on the layer, so only the mean of many is a prediction. A state's shares are as the DFT code divides it among the atoms, and another division would give other shares.", "zero_of_the_shifts": "The blank only adds HfO₂ to HfO₂, which should shift nothing, yet its vacuum step lies 0.26 ± 0.05 V from that of the stack with no layer, for an unknown cause. So the zero of these shifts is unsure by about that much, and those from the blank were mostly more negative than the measured ones.", "threshold_shift_of_all_cells_V": {"mean": -0.479, "standard_error": 0.072, "cells": 123, "mean_from_the_stack_with_no_layer": -0.195}, "r2SCAN": {"vacuum_step_hafnia_less_silica_eV": -2.083, "slab_gap_eV": 2.249, "highest_filled_state_shares": {"Si": 0.01, "O": 0.89, "Hf": 0.0, "Mo": 0.01, "Te": 0.09}, "lowest_empty_state_shares": {"Si": 0.0, "O": 0.33, "Hf": 0.04, "Mo": 0.63, "Te": 0.0}, "threshold_shift_V": 0.664, "largest_force_left_eV_per_angstrom": 0.084, "dopants": {"Mo": {"effective_coordination_number": 3.98, "oxygen_bond_angstrom": 1.801, "share_of_its_oxygens_on_Si": 0.04, "share_of_its_oxygens_on_Hf": 0.65}, "Te": {"effective_coordination_number": 3.29, "oxygen_bond_angstrom": 1.931, "share_of_its_oxygens_on_Si": 0.14, "share_of_its_oxygens_on_Hf": 0.57}}, "Si_O_Si_bridges": 46, "oxygens_on_one_Si": 4, "O_O_bonds": 0}, "structure_from_the_learned_potentials": {"cell_angstrom": [10.5, 10.5, 31.0], "elements": "Si O O Si Si Si Si O O Si Si O Si O O O O O O Si O O Si O O O O Si O Si O Si O O O O O O Si O O O Si O Si O Si Si O Si O Si Si O O Si O O O O O O O Si O Si O O O O O O O O O Hf Hf Hf O O O Hf O Hf O Hf O Hf Hf Hf O O O Hf O O Hf Hf O O Hf Hf O O O Hf O O Hf O O Hf O O O O O Hf Hf O O Hf O O Hf O O Hf Hf O O O O O O O O O O O Hf O O O O O O O O O O O O O Mo Mo O O Te Mo Mo Mo O O O O O O O O Mo O Te O", "tags": "000110000011010101110110011001011111011101001111100011011110010010101010121212222212222122112112112121211122111211212122112212222111211211211122111111111111111111111111111111", "positions_angstrom": [[0.76, 0.581, 6.081], [4.452, 4.374, 8.246], [8.65, 3.185, 6.97], [4.126, 3.547, 12.224], [9.412, 4.874, 10.668], [4.683, 7.5, 6.78], [5.706, 1.906, 6.173], [0.191, 9.733, 6.787], [2.17, 0.05, 5.428], [8.631, 1.666, 6.38], [6.095, 7.194, 10.771], [4.496, 7.214, 10.495], [9.533, 9.768, 7.93], [1.726, 5.774, 14.765], [4.379, 6.017, 6.167], [3.357, 4.585, 13.175], [1.183, 1.844, 7.006], [1.723, 0.354, 11.033], [7.817, 4.592, 10.908], [8.372, 0.787, 12.611], [5.341, 3.475, 5.908], [5.788, 10.235, 9.51], [6.911, 4.753, 12.255], [3.704, 10.429, 7.683], [3.813, 7.754, 8.136], [4.406, 10.22, 11.73], [10.067, 6.379, 10.65], [9.352, 4.511, 7.573], [2.787, 3.875, 6.27], [2.582, 5.977, 13.439], [4.206, 8.718, 5.79], [9.28, 3.709, 13.28], [10.28, 9.959, 9.363], [4.703, 3.83, 16.343], [8.344, 10.428, 14.002], [6.968, 0.619, 11.802], [7.197, 1.58, 5.63], [6.53, 8.62, 11.392], [3.241, 4.314, 9.31], [6.237, 6.189, 12.019], [8.646, 0.603, 7.623], [3.886, 4.006, 10.711], [1.56, 3.396, 7.217], [2.054, 3.38, 8.762], [3.216, 7.216, 9.521], [4.991, 6.853, 19.975], [0.803, 7.323, 11.161], [3.25, 0.83, 11.3], [1.905, 7.967, 10.098], [7.62, 7.162, 7.929], [9.89, 1.242, 5.387], [4.726, 0.668, 8.713], [5.929, 10.081, 11.131], [3.464, 2.064, 12.349], [8.622, 8.436, 7.926], [0.252, 10.137, 10.917], [7.006, 6.897, 9.438], [3.814, 1.364, 9.848], [5.737, 3.638, 12.475], [9.582, 4.357, 9.17], [0.354, 4.46, 6.938], [0.137, 8.699, 11.668], [4.675, 0.869, 5.453], [4.265, 4.461, 6.622], [9.628, 0.54, 11.643], [3.661, 10.243, 6.058], [2.561, 5.763, 9.331], [8.454, 5.859, 7.344], [1.623, 6.429, 12.22], [5.608, 1.663, 7.79], [10.105, 4.056, 11.898], [6.298, 7.531, 7.042], [7.741, 1.7, 21.832], [6.629, 1.564, 25.61], [2.486, 7.334, 19.617], [5.191, 1.563, 24.085], [6.241, 1.418, 20.524], [10.446, 5.058, 24.08], [6.303, 10.312, 23.798], [9.074, 5.057, 25.549], [3.777, 6.818, 23.605], [10.441, 1.562, 24.082], [2.484, 4.754, 21.371], [5.188, 8.564, 24.09], [3.775, 10.316, 23.602], [7.776, 10.311, 25.182], [9.035, 3.303, 23.597], [3.544, 6.828, 21.341], [7.779, 6.81, 25.183], [7.78, 3.308, 25.18], [9.98, 8.578, 21.871], [5.966, 6.333, 15.828], [3.818, 8.568, 25.562], [9.043, 0.081, 21.566], [2.05, 3.379, 16.774], [9.029, 6.813, 23.598], [6.06, 8.596, 20.119], [3.474, 10.365, 21.51], [1.377, 8.563, 25.61], [10.226, 4.949, 21.976], [2.526, 6.813, 25.187], [0.969, 8.677, 20.255], [6.312, 3.311, 23.789], [2.451, 1.814, 21.94], [8.729, 9.959, 16.872], [8.932, 3.361, 21.4], [1.062, 3.31, 23.79], [6.635, 5.059, 25.61], [8.128, 3.281, 18.134], [7.645, 4.996, 21.818], [6.561, 1.378, 18.399], [2.528, 3.31, 25.184], [2.202, 9.675, 13.406], [8.231, 2.197, 16.454], [1.055, 6.812, 23.796], [8.012, 4.743, 13.456], [1.053, 10.314, 23.796], [6.322, 5.24, 20.22], [2.524, 10.314, 25.186], [9.07, 8.562, 25.553], [10.302, 6.993, 19.881], [3.458, 3.093, 18.115], [3.819, 1.563, 25.559], [3.784, 3.309, 23.601], [0.797, 4.555, 15.958], [6.304, 6.813, 23.799], [1.382, 5.06, 25.61], [10.44, 8.563, 24.082], [5.195, 5.06, 24.086], [10.099, 10.29, 19.862], [10.222, 1.675, 21.96], [9.536, 2.358, 19.415], [9.026, 10.313, 23.596], [2.36, 8.589, 21.759], [8.91, 4.941, 19.604], [6.63, 8.562, 25.613], [7.434, 7.118, 20.404], [2.013, 0.047, 20.059], [1.377, 1.566, 25.611], [4.832, 10.371, 19.994], [9.046, 6.515, 21.499], [4.887, 8.565, 21.893], [3.823, 5.061, 25.555], [9.069, 1.557, 25.555], [4.939, 1.448, 22.068], [0.088, 0.899, 15.579], [7.076, 3.257, 20.014], [4.599, 4.624, 18.841], [8.72, 7.127, 17.539], [5.878, 0.188, 15.969], [4.917, 4.969, 21.83], [0.895, 6.179, 17.427], [1.078, 8.782, 18.154], [8.52, 2.291, 13.158], [2.564, 7.932, 17.582], [3.393, 3.256, 21.592], [3.789, 9.149, 17.698], [6.86, 4.953, 18.0], [0.705, 1.23, 18.972], [5.226, 5.363, 17.01], [9.779, 6.084, 18.292], [8.918, 0.64, 15.68], [3.947, 1.225, 17.676], [6.218, 9.059, 18.169], [4.325, 2.695, 20.154], [3.668, 6.403, 17.252], [7.323, 10.075, 20.661], [9.601, 4.431, 17.24], [2.274, 8.2, 15.797], [10.261, 3.721, 14.525], [5.451, 0.129, 17.594], [1.836, 2.727, 19.433], [3.492, 8.915, 14.372], [3.711, 7.152, 13.635]]}, "structure_after_r2SCAN": {"cell_angstrom": [10.5, 10.5, 31.0], "elements": "Si O O Si Si Si Si O O Si Si O Si O O O O O O Si O O Si O O O O Si O Si O Si O O O O O O Si O O O Si O Si O Si Si O Si O Si Si O O Si O O O O O O O Si O Si O O O O O O O O O Hf Hf Hf O O O Hf O Hf O Hf O Hf Hf Hf O O O Hf O O Hf Hf O O Hf Hf O O O Hf O O Hf O O Hf O O O O O Hf Hf O O Hf O O Hf O O Hf Hf O O O O O O O O O O O Hf O O O O O O O O O O O O O Mo Mo O O Te Mo Mo Mo O O O O O O O O Mo O Te O", "tags": "000110000011010101110110011001011111011101001111100011011110010010101010121212222212222122112112112121211122111211212122112212222111211211211122111111111111111111111111111111", "positions_angstrom": [[0.76, 0.581, 6.081], [4.452, 4.374, 8.246], [8.65, 3.185, 6.97], [4.116, 3.6, 12.222], [9.407, 4.897, 10.662], [4.683, 7.5, 6.78], [5.706, 1.906, 6.173], [0.191, 9.733, 6.787], [2.17, 0.05, 5.428], [8.631, 1.666, 6.38], [6.081, 7.23, 10.765], [4.481, 7.252, 10.503], [9.533, 9.768, 7.93], [1.727, 5.778, 14.816], [4.379, 6.017, 6.167], [3.36, 4.656, 13.167], [1.183, 1.844, 7.006], [1.724, 0.375, 11.053], [7.814, 4.612, 10.909], [8.373, 0.834, 12.614], [5.341, 3.475, 5.908], [5.774, 10.242, 9.534], [6.899, 4.784, 12.247], [3.704, 10.429, 7.683], [3.813, 7.754, 8.136], [4.394, 10.272, 11.761], [10.059, 6.405, 10.639], [9.352, 4.511, 7.573], [2.787, 3.875, 6.27], [2.55, 6.02, 13.47], [4.206, 8.718, 5.79], [9.261, 3.764, 13.295], [10.274, 9.975, 9.367], [4.635, 3.82, 16.456], [8.362, 10.484, 14.016], [6.963, 0.648, 11.823], [7.197, 1.58, 5.63], [6.508, 8.647, 11.416], [3.238, 4.323, 9.302], [6.22, 6.213, 12.004], [8.646, 0.603, 7.623], [3.889, 4.039, 10.706], [1.56, 3.396, 7.217], [2.054, 3.38, 8.762], [3.207, 7.225, 9.518], [5.02, 6.836, 20.071], [0.787, 7.35, 11.166], [3.247, 0.879, 11.298], [1.9, 7.973, 10.107], [7.62, 7.162, 7.929], [9.89, 1.242, 5.387], [4.726, 0.668, 8.713], [5.916, 10.111, 11.155], [3.444, 2.12, 12.347], [8.622, 8.436, 7.926], [0.247, 10.17, 10.917], [7.005, 6.922, 9.445], [3.814, 1.385, 9.842], [5.727, 3.672, 12.484], [9.582, 4.357, 9.17], [0.354, 4.46, 6.938], [0.132, 8.733, 11.672], [4.675, 0.869, 5.453], [4.265, 4.461, 6.622], [9.631, 0.579, 11.653], [3.661, 10.243, 6.058], [2.556, 5.771, 9.331], [8.454, 5.859, 7.344], [1.579, 6.473, 12.265], [5.608, 1.663, 7.79], [10.092, 4.108, 11.92], [6.298, 7.531, 7.042], [7.77, 1.682, 21.925], [6.667, 1.536, 25.717], [2.502, 7.301, 19.716], [5.228, 1.535, 24.191], [6.265, 1.402, 20.623], [10.484, 5.031, 24.187], [6.341, 10.284, 23.904], [9.111, 5.03, 25.655], [3.815, 6.791, 23.711], [10.479, 1.535, 24.188], [2.526, 4.708, 21.485], [5.226, 8.537, 24.196], [3.813, 10.288, 23.708], [7.814, 10.284, 25.289], [9.073, 3.275, 23.703], [3.573, 6.79, 21.424], [7.817, 6.783, 25.289], [7.817, 3.28, 25.287], [10.014, 8.553, 21.983], [6.025, 6.193, 15.878], [3.855, 8.54, 25.669], [9.06, 0.054, 21.675], [1.975, 3.418, 16.906], [9.067, 6.785, 23.704], [6.083, 8.576, 20.21], [3.49, 10.343, 21.617], [1.415, 8.536, 25.716], [10.251, 4.927, 22.077], [2.564, 6.785, 25.293], [0.999, 8.645, 20.369], [6.35, 3.284, 23.896], [2.481, 1.785, 22.07], [8.739, 9.942, 16.853], [8.969, 3.336, 21.489], [1.1, 3.283, 23.896], [6.672, 5.031, 25.716], [8.126, 3.255, 18.206], [7.677, 4.962, 21.913], [6.576, 1.344, 18.503], [2.566, 3.283, 25.29], [2.132, 9.728, 13.501], [8.196, 2.19, 16.532], [1.093, 6.785, 23.903], [7.989, 4.792, 13.456], [1.091, 10.286, 23.902], [6.343, 5.213, 20.319], [2.562, 10.286, 25.293], [9.107, 8.535, 25.659], [10.317, 6.974, 19.983], [3.401, 3.114, 18.227], [3.857, 1.536, 25.665], [3.822, 3.282, 23.707], [0.764, 4.587, 16.013], [6.342, 6.786, 23.905], [1.42, 5.032, 25.716], [10.478, 8.536, 24.189], [5.233, 5.032, 24.192], [10.12, 10.276, 19.976], [10.248, 1.645, 22.063], [9.55, 2.316, 19.482], [9.063, 10.286, 23.702], [2.393, 8.554, 21.869], [8.94, 4.916, 19.705], [6.667, 8.534, 25.719], [7.451, 7.098, 20.534], [2.02, 0.022, 20.183], [1.414, 1.538, 25.717], [4.845, 10.357, 20.107], [9.068, 6.49, 21.602], [4.918, 8.542, 21.991], [3.86, 5.034, 25.661], [9.107, 1.53, 25.662], [4.967, 1.449, 22.171], [0.088, 0.958, 15.646], [7.097, 3.235, 20.111], [4.53, 4.643, 18.938], [8.688, 7.114, 17.701], [5.81, 0.195, 16.072], [4.957, 4.945, 21.934], [0.881, 6.198, 17.484], [1.078, 8.778, 18.273], [8.516, 2.338, 13.161], [2.548, 7.938, 17.651], [3.443, 3.212, 21.712], [3.756, 9.168, 17.816], [6.835, 4.907, 18.124], [0.704, 1.188, 19.05], [5.222, 5.339, 17.099], [9.789, 6.072, 18.393], [8.922, 0.667, 15.705], [3.936, 1.254, 17.813], [6.196, 9.058, 18.261], [4.337, 2.677, 20.245], [3.714, 6.468, 17.294], [7.337, 10.054, 20.773], [9.576, 4.442, 17.322], [2.218, 8.256, 15.883], [10.21, 3.786, 14.571], [5.423, 0.133, 17.705], [1.804, 2.666, 19.548], [3.421, 8.968, 14.447], [3.646, 7.226, 13.701]]}, "run_times": ["melt and quench of 2 cells with the learned potential PET-MAD, 64 runs (174 atoms): 2,649 to 7,517 s each on 4 vCPUs (AMD EPYC, Intel Xeon).", "r²SCAN relaxation, 128 runs (174 atoms): 119 to 996 s each on 16 vCPUs (AMD EPYC, Intel Xeon).", "HSE06 single point, 4 runs (174 atoms): 611 to 1,104 s each on 16 vCPUs (AMD EPYC, Intel Xeon)."]}